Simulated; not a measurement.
{"formula": "As2P", "space_group": "C2/m", "property": "effective masses", "method": {"name": "r²SCAN+rVV10 without spin–orbit coupling or phonons, as the bare bands' conductivity masses, averaged over each edge's carriers at 300 K", "program": "The DFT code and BoltzTraP2 26.3.1", "known_error": "In our tests against HSE06 with spin–orbit coupling, r²SCAN's mean masses were 8% off for the electrons of 12 semiconductors and 13% off for the holes of nine, which were mostly too light."}, "notes": ["A carrier's mass is the harmonic mean over directions.", "The distance to the next band is the least at one k-point, among the states within 0.1 eV of the edge.", "Coordinates of k are in the reciprocal axes of the conventional cell.", "The remaining notes are on the crystal's structure and ground state.", "The gap in r²SCAN+rVV10 is typically 20 to 30% too narrow, by our tests."], "caution": "Some of these results are doubtful; see the notes after them.", "values": {"electron_mass_mₑ": 0.35, "electron_masses_by_direction_mₑ": {"along b": 0.27, "at 25° from the normal to the ab plane": 0.34, "at 4° from [10−1]": 0.49}, "electron_mass_within_layers_mₑ": 0.3, "electron_density_of_states_mass_mₑ": 0.81, "effective_density_of_conduction_states_at_300_K_per_cm3": 1.8e+19, "conduction_bottom_at": "zone-boundary point k = (1, 0, −0.5)", "distance_to_the_next_conduction_band_eV": 0.64, "hole_mass_mₑ": 0.5, "hole_masses_by_direction_mₑ": {"at 24° from [101]": 0.23, "along b": 0.99, "at 13° from [10−1]": 1.3}, "hole_mass_within_layers_mₑ": 0.38, "hole_density_of_states_mass_mₑ": 1.2, "effective_density_of_valence_states_at_300_K_per_cm3": 3.5e+19, "valence_top_at": "Γ", "distance_to_the_next_valence_band_eV": 0.23}, "structure": {"cell": {"a": 13.554, "b": 3.495, "c": 7.327, "beta": 117.38}, "sites": [["As", "4i", 0.0669, 0, 0.4279], ["As", "4i", 0.3224, 0, 0.0627], ["P", "4i", 0.3149, 0, 0.3777]], "relaxed_in": "r²SCAN+rVV10", "starting_structure": "a calculated one from the Alexandria database"}, "ground_state": {"method": "r²SCAN+rVV10", "program": "dft", "energy_above_hull_meV_per_atom": 68, "magnetic_order": "none"}, "notes_on_the_results": {"notes": ["HSE06 puts the valence top at zone-boundary point k = (0, 0, 0.5), so the holes' masses may differ from these.", "The remaining notes are on the crystal's structure and ground state.", "Another structure of this formula, one from Alexandria in space group Cm, lies 26 meV per atom below the crystal."]}, "run_times": {"this_property": ["r²SCAN+rVV10 single point with band energies (6 atoms, 64 k-points, bands at 112 k-points): 15 s on 4 vCPUs (AMD EPYC).", "r²SCAN+rVV10 single point with band energies, 4 runs (6 atoms, 64 k-points): from 5 s (bands at 267 k-points) to 12 s (bands at 295 k-points) on 16 vCPUs (AMD EPYC), summing to 31 s.", "BoltzTraP2, band interpolation and Boltzmann transport (6 atoms, 4 bands, 638 irreducible k-points): 8 s on 4 vCPUs (AMD EPYC).", "Together these used 9.8 vCPU-minutes."]}}